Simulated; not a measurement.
{"formula": "Cs2TlPuBr6", "space_group": "Pmmn", "property": "magnetic ground state among collinear orders", "method": {"name": "r²SCAN+U (U = 1 eV on Pu)", "program": "dft", "known_error": "Our tests don't give its error for the magnetic order of a compound of Np or Pu, and it can choose the wrong order, or give one to a crystal that really has none."}, "notes": ["The moments are spins alone, and a site's is that within a sphere whose radius is about 0.4 of its atom's shortest bond.", "The values with spin–orbit coupling rest on a further run, with no atom moved and the spins started along c. All the others leave it out. A small change in an actinide's spin doesn't show that the coupling matters little.", "The moments on plutonium are the spins alone, without the orbital moment, which opposes the spin and is usually as large or larger. The real moments on plutonium, and their order, may be quite different, or they may vanish. With five 5f electrons plutonium's real moment is about 1 μB at most, and with six it is zero, so a larger spin here doesn't mean a larger real moment.", "With spin–orbit coupling a gap in r²SCAN+U is usually too narrow, so it needn't be nearer the real one than the gap without."], "caution": "Some of these results are doubtful; see the notes after them.", "structure": {"origin_choice": 2, "cell": {"a": 8.203, "b": 11.999, "c": 9.072}, "sites": [["Cs", "4e", 0.25, 0.0293, 0.1971], ["Tl", "2a", 0.25, 0.25, 0.7083], ["Pu", "2b", 0.25, 0.75, 0.7868], ["Br", "4e", 0.25, 0.5113, 0.7927], ["Br", "4f", 0.0094, 0.25, 0.4237], ["Br", "4f", 0.5079, 0.25, 0.9815]], "relaxed_in": "r²SCAN+U (U = 1 eV on Pu)", "starting_structure": "a calculated one from the Alexandria database"}, "values": {"magnetic_order": "ferromagnetic", "kind_of_order_is_decided_in_this_method": false, "net_moment_μB_per_formula_unit": 5.0, "magnetisation_T": 0.13, "site_moments_μB": {"Pu": 4.79}, "with_spin_orbit": {"sizes_of_spin_moments_μB": {"Pu": 4.63}, "net_spin_moment_μB_per_formula_unit": 4.86}, "without_it_on_the_same_k_points": {"sizes_of_spin_moments_μB": {"Pu": 4.79}, "net_spin_moment_μB_per_formula_unit": 5.0}, "list_of_orders": [{"order": "spins opposed in none of the Pu–Pu pairs at 8.20 Å, none at 8.23 Å and all at 8.94 Å", "energy_meV_per_magnetic_atom": -0.3}, {"order": "spins opposed in none of the Pu–Pu pairs at 8.20 Å, half at 8.23 Å and half at 8.94 Å", "energy_meV_per_magnetic_atom": -0.2}, {"order": "spins opposed in none of the Pu–Pu pairs at 8.20 Å, all at 8.23 Å and none at 8.94 Å", "energy_meV_per_magnetic_atom": -0.1}, {"order": "parallel spins", "energy_meV_per_magnetic_atom": 0}, {"order": "spins opposed in all of the Pu–Pu pairs at 8.20 Å, half at 8.23 Å and half at 8.94 Å", "energy_meV_per_magnetic_atom": 0.1}]}, "ground_state": {"method": "r²SCAN+U", "program": "dft", "energy_above_hull_meV_per_atom": 29}, "notes_on_the_results": {"notes": ["By their coarse meshes of k-points, the list's energies can be several meV off.", "The magnetic order is undecided, since the lowest states are too close to rank with confidence. One of them has opposed spins and no net moment, and the values are for another. The spins lie 8.2 Å or more apart and hardly couple, so they would be paramagnetic at all but the lowest temperatures.", "No state is clearly lower than this one, of those found from six collinear starts. The list's distances and energies, per Pu, are from rougher runs with fewer k-points, on the structure relaxed from parallel spins. With the full k-points, and relaxed only where that promised a gain, the best other state lies 0.2 meV per Pu lower. That is so slight that parallel spins are shown by convention. In the rougher runs, an opposed order at −0.2 meV per Pu has a gap in r²SCAN+U that is 0.05 eV wider than parallel spins'. The list leaves out further states, from +0.1 up.", "An order of the f orbitals shifts atoms by up to 0.06 Å, which is averaged out in the structure that is given.", "The electrons with a U may settle in several states, and this is the lowest that a search found in this cell. The orbitals with a U have less symmetry than the starting structure, and the atoms were free to follow."]}}